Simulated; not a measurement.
{"formula": "BaPdSn2Si", "space_group": "I4mm", "property": "band gap", "method": {"name": "HSE06, without phonons or spin–orbit coupling", "program": "dft", "known_error": "In our tests HSE06 closed several narrow gaps, of up to 0.3 eV, and an optical one of 0.75 eV. A zero can also be false where the real crystal has a lower symmetry."}, "values": {"band_gap_eV": 0.0, "band_gap_with_spin_orbit_eV": null}, "structure": {"cell": {"a": 4.753, "c": 10.87}, "sites": [["Ba", "2a", 0, 0, 0], ["Pd", "2a", 0, 0, 0.368], ["Sn", "4b", 0, 0.5, 0.2441], ["Si", "2a", 0, 0, 0.5899]], "relaxed_in": "r²SCAN", "starting_structure": "a calculated one from the Open Quantum Materials Database"}, "ground_state": {"method": "r²SCAN", "program": "dft", "energy_above_hull_meV_per_atom": 45, "band_gap_eV": 0.0, "band_gap_with_spin_orbit_eV": 0.0, "magnetic_order": "none"}, "notes_on_the_results": {"notes": ["HSE06 with spin–orbit coupling wasn't run, since so plain a metal would have no gap with it either."]}, "run_times": {"this_property": ["HSE06 single point with band energies (5 atoms, 147 k-points, bands at 7 k-points): 19 s on 16 vCPUs (AMD EPYC)."]}}